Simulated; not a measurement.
{"fragment": "H2O", "formula": "H2O", "covered_by": "N(CH3)2*, 4 in the cell, or 3.6 a nm²", "face": "Mo(321)", "about": "Part of a network of reactions for the thermal atomic layer deposition of Mo on itself. The slab was cut from the crystal at rev-vdW-DF2's lattice (a = 3.149 Å), and is 8.2 Å thick, with its lowest 45% of atoms held. It has narrow (110) terraces, between close-packed steps. In rev-vdW-DF2's tests of this slab with Cl, CO and an adatom, a finer k-mesh than the energies' moved an energy of adsorption by up to 0.02 eV (0.9%), a wider cell (where the site was the same) by 0.010 eV (0.5%), and more held layers by 0.007 eV (0.4%), where the percentages are of those energies' mean size.", "method": "Plane-wave PAW DFT in our DFT code. rev-vdW-DF2 made the structures and vibrations, from starts that learned potentials proposed, and r²SCAN+rVV10, optB88-vdW and RPBE are single points on those structures. optB88-vdW is close kin to rev-vdW-DF2, so their agreement shows little. RPBE has no dispersion, so it binds large fragments too weakly, to the slab and to each other. A star marks what is adsorbed. Energies are electronic, with no zero-point energy unless they say so. PET-MAD ran with D3 dispersion. The slab is Mo66, with its lowest 30 atoms held, in a cell of 1.11 nm² by 25 Å, with a dipole correction. Its k-mesh is 2×2 shifted for structures and 3×3 for energies, which are extrapolated from a Gaussian smearing of 0.2 eV. Each energy had a search for lower electronic states. rev-vdW-DF2's also tested for a magnet, and the other methods have spin only where it found one. In a bond or a structure the slab's atoms are marked (s) and the layer's (l), and z is from the slab's highest atom under the layer alone. Atoms count as bonded within 1.22 times the sum of their covalent radii plus 0.1 Å, and hollows of different stacking aren't told apart. Wavenumbers are with the slab held still, so by the reduced mass the stretch of a bond to one of its atoms is too low, by up to about half where that atom is much the lighter. The layer is held still too, so the stretch of a heavy atom's bond to one of its light atoms can be several times too low. The layer's copies are spectators, and whatever the equation names is added to them. Every structure has that same count, which stay whole on the slab but are arranged anew, and its energy is taken against the layer alone, as its own search arranged it, which needn't be the lowest way. What is added can squeeze the spectators into the rest of a small cell, which can cost more than on a wide face at this coverage. Only a metal atom that is added, bare or in a complex, may bond to spectators, and not if one of its ligands is their like. Any other bond to one counts as another species, and so as another step. Whether such a layer would form, or last at a process's temperature, isn't tested here.", "the_layer_alone_in_rev-vdW-DF2": {"copies_by_their_bonds": {"N to 2 Mo": 4}}, "known_errors": ["Against 9 binding energies of H, O and small molecules on Ru, Rh and Ir, derived from measurements, the mean absolute error was 0.33 eV (29% of the mean size) in rev-vdW-DF2, 0.49 (43%) in r²SCAN+rVV10, 0.33 (29%) in optB88-vdW and 0.29 (25%) in RPBE. In rev-vdW-DF2, all of them were too strong. RPBE's error is mostly that of NH₃ and two alkanes, which it binds too weakly or not at all. In rev-vdW-DF2, 7 differences between them of over 0.2 eV (0.61 on average) were 25% off, and 100% had the right sign. So rev-vdW-DF2 missed our pass mark (0.2 eV and 25%, with differences under 50% off and 85% right in sign). Trends between faces are barely tested. No measured case had a halogen, a precursor or a large ligand, or was on Mo or a compound.", "That check is of clean faces. Among spectators only two values were checked, water's binding among O on Ru and CO's barrier to burning among O on Rh (with 0.44 of a layer, against the measured 0.5), and the mean absolute error was 0.18 eV (20% of the mean size) in rev-vdW-DF2, 0.33 (37%) in r²SCAN+rVV10, 0.18 (21%) in optB88-vdW and 0.27 (30%) in RPBE. These are too few for a pass.", "A lower arrangement may exist. A fragment that is no step's reactant has seldom had such a start.", "Of 161 random states and tops on covered faces, a search twice as long from another seed found one lower by over 0.1 eV for 29 (18%), by 1.12 eV at most, and only a higher one for 25. It found one for 1 of the 2 that had none.", "In 14 random cases with no spin in the narrower cells, VASP's r²SCAN+rVV10 gave the saddles' heights over their two ends within 0.008 eV of this program's on average (1.0% of their mean size), and 0.04 eV at worst."], "search": "The learned potential PET-MAD relaxed 68 starts, and then 32 changes to the lowest. Some were set aside, as it bonded to a spectator (1 start). Another learned potential relaxed the lowest again. DFT relaxed 3 of the proposed structures.", "reaction": "H2O(g) → H2O*", "its_energy_eV": {"covered": {"rev-vdW-DF2": -0.52, "r²SCAN+rVV10": -0.63, "optB88-vdW": -0.54, "RPBE": 0.08, "range": "0.71 eV, 160% of their mean size (0.11 eV without RPBE)", "signs": "differ, but only by RPBE's"}, "clean": {"rev-vdW-DF2": -0.85, "r²SCAN+rVV10": -0.98, "optB88-vdW": -0.85, "RPBE": -0.47}}, "rise_from_the_clean_face_eV": {"rev-vdW-DF2": 0.33, "r²SCAN+rVV10": 0.35, "optB88-vdW": 0.31, "RPBE": 0.55, "range": "0.24 eV, 62% of their mean size (0.04 eV without RPBE)", "signs": "agree"}, "in_rev-vdW-DF2": {"bonded": "O to 1 Mo", "bonded_on_the_clean_face": "O to 1 Mo", "bonds_to_the_slab_Å": {"O1–Mo(s)": [2.41]}, "own_bonds_Å": {"O1–H2": 0.99, "O1–H3": 1.0}, "bader_charge_e": -0.1, "bader_charges_e": {"O1": -1.16, "H2": 0.53, "H3": 0.52}, "work_function_eV": {"the_layer_alone": 3.26, "with_it": 3.28}, "wavenumbers_cm-1": "118 168 204 336 492 616 1503 3144 3425", "to_the_nearest_spectators_Å": ["O1–H(l) 2.31", "O1–H(l) 2.58", "H3–H(l) 2.91"], "structure_Å": "O1 0.00 0.00 1.25; H2 -0.25 0.94 1.41; H3 -0.83 -0.41 0.86; Mo(s) 0.96 0.22 -0.95; H(l) 1.97 0.47 2.36; H(l) 0.35 -2.47 1.91; H(l) -3.02 -0.11 2.74"}, "run_times": ["a search for a fragment's layers with the learned potential PET-MAD (156 atoms): 4,475 s on 16 vCPUs (AMD EPYC).", "anneals by molecular dynamics, and relaxations with a learned potential, and not DFT (102 atoms): 119 s on one shared H100.", "relaxations with a learned potential, and not DFT, 2 runs (102 to 105 atoms): 2 s each on one shared H100.", "rev-vdW-DF2 relaxation of a slab in our DFT code, 7 runs (102 to 105 atoms): 115 to 388 s each on 16 vCPUs (AMD EPYC, Intel Xeon).", "rev-vdW-DF2 single point on a slab in our DFT code, with a search for lower electronic states, 3 runs (102 to 105 atoms): 28 to 530 s each on 16 vCPUs (AMD EPYC).", "a search for a fragment's poses with the learned potential PET-MAD (69 atoms): 110 s on 16 vCPUs (AMD EPYC).", "a search for a fragment's poses among spectators with the learned potential PET-MAD (105 atoms): 249 s on 16 vCPUs (AMD EPYC).", "r²SCAN+rVV10 single point on a slab in our DFT code, with a search for lower electronic states, 2 runs (102 to 105 atoms): 228 to 416 s each on 16 vCPUs (AMD EPYC, Intel Xeon).", "optB88-vdW single point on a slab in our DFT code, with a search for lower electronic states, 2 runs (102 to 105 atoms): 58 to 95 s each on 16 vCPUs (AMD EPYC).", "RPBE single point on a slab in our DFT code, with a search for lower electronic states, 2 runs (102 to 105 atoms): 45 to 81 s each on 16 vCPUs (AMD EPYC).", "rev-vdW-DF2 force constants of an adsorbate by finite differences in our DFT code (105 atoms): 836 s on 16 vCPUs (Intel Xeon)."]}